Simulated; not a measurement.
{"formula": "C11H9N5O6", "space_group": "P-1", "property": "Bader charges", "method": {"name": "r²SCAN+rVV10, with Bader's analysis of the density", "program": "our DFT code", "known_error": "In our tests on over 100 crystals, our DFT code's and VASP's mean charges of an element differed by 0.01 e in the median, and by about 0.3 e at most, in perchlorates, where our DFT code's match a calculation with all the electrons."}, "notes": ["Sites are numbered by element in the order of the structure's list, and are given only where an element's atoms differ by 0.05 e or more.", "A Bader charge is not an oxidation state: in a salt it's usually smaller, and in an alloy it also counts how the atoms share the space.", "Our own script averages the atoms' charges, and gives any maximum of the density on a bond between two like atoms of a non-metal or metalloid to those atoms."], "caution": "The crystal's structure or ground state is in some doubt; see the notes after the results.", "structure": {"cell": {"a": 7.425, "b": 8.884, "c": 9.396, "alpha": 84.32, "beta": 83.32, "gamma": 75.08}, "sites": [["C", "2i", 0.0094, 0.0203, 0.2379], ["C", "2i", 0.0256, 0.8615, 0.2369], ["C", "2i", 0.0823, 0.2028, 0.6558], ["C", "2i", 0.1081, 0.8868, 0.6616], ["C", "2i", 0.202, 0.1148, 0.5533], ["C", "2i", 0.2153, 0.9557, 0.5565], ["C", "2i", 0.278, 0.5255, 0.9477], ["C", "2i", 0.3384, 0.8597, 0.4418], ["C", "2i", 0.3787, 0.4173, 0.8469], ["C", "2i", 0.4286, 0.7107, 0.8458], ["C", "2i", 0.4779, 0.3866, 0.258], ["H", "2i", 0.1191, 0.7924, 0.1566], ["H", "2i", 0.1148, 0.7635, 0.6629], ["H", "2i", 0.1784, 0.49, 0.0294], ["H", "2i", 0.283, 0.1682, 0.4698], ["H", "2i", 0.2885, 0.2314, 0.9359], ["H", "2i", 0.3801, 0.3567, 0.3436], ["H", "2i", 0.4483, 0.1928, 0.7812], ["H", "2i", 0.4384, 0.6073, 0.3403], ["H", "2i", 0.4498, 0.8265, 0.8482], ["O", "2i", 0.0473, 0.5515, 0.2644], ["O", "2i", 0.1289, 0.227, 0.1407], ["O", "2i", 0.1757, 0.424, 0.563], ["O", "2i", 0.2092, 0.0141, 0.0301], ["O", "2i", 0.3522, 0.7146, 0.4592], ["O", "2i", 0.4128, 0.9311, 0.3391], ["N", "2i", 0.069, 0.3706, 0.6509], ["N", "2i", 0.1239, 0.0917, 0.1289], ["N", "2i", 0.3037, 0.666, 0.9472], ["N", "2i", 0.3629, 0.2718, 0.8502], ["N", "2i", 0.4945, 0.4695, 0.7435]], "relaxed_in": "r²SCAN+rVV10", "starting_structure": "a measured one from the Crystallography Open Database"}, "values": {"mean_charges_e": {"C": 0.48, "H": 0.27, "O": -0.74, "N": -0.64}, "charges_of_unlike_sites_e": {"C1": 0.26, "C2": 0.05, "C3": 0.25, "C4": 0.01, "C5": 0.03, "C6": 0.03, "C7": 0.66, "C8": 1.77, "C9": 1.15, "C10": 0.54, "C11": 0.5, "H1": 0.19, "H2": 0.15, "H3": 0.12, "H4": 0.13, "H5": 0.48, "H6": 0.14, "H7": 0.54, "H8": 0.58, "H9": 0.1, "O1": -0.49, "O2": -0.49, "O3": -0.48, "O4": -0.49, "O5": -1.26, "O6": -1.27, "N1": 0.39, "N2": 0.37, "N3": -1.26, "N4": -1.34, "N5": -1.37}, "mean_basin_volumes_Å3": {"C": 8.6, "H": 4.7, "O": 16.6, "N": 11.7}}, "ground_state": {"method": "r²SCAN+rVV10", "program": "our DFT code", "energy_above_hull_meV_per_atom": 402, "magnetic_order": "none"}, "notes_on_the_results": {"notes": ["The remaining notes are on the crystal's structure and ground state.", "Its volume ends 5% smaller than in the measured structure from which it began. The calculation leaves out thermal and zero-point expansion.", "In our tests on crystals of molecules, so narrow a gap in r²SCAN+rVV10 was typically 25 to 40% narrower than HSE06's, which may itself be too narrow."]}, "run_times": {"this_property": ["Our DFT code, r²SCAN+rVV10 single point with Bader charges (62 atoms, 72 k-points): 52 s on 16 vCPUs (Intel Xeon)."]}}